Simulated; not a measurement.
{"formula": "Ca5Pd6Ge6", "space_group": "Im-3m", "property": "electric field gradients and quadrupole couplings", "method": {"name": "r²SCAN", "program": "our DFT code", "known_error": "In our tests on 74 crystals, 83 quadrupole couplings of various elements lay typically 10% from the measured ones, and within 25% four times in five, though small ones can be far off."}, "notes": ["The gradients are for atoms at rest. Vzz is the tensor's principal value of largest size. A coupling is the size of eQVzz/h, for the isotope's tabulated quadrupole moment Q (Stone, IAEA, INDC(NDS)-0833, 2021). A site's number counts its element's sites in the structure's order.", "The gradient at Pd is what is left of large parts that cancel. In our repeats of gradients over 0.3 × 10²¹ V/m² that passed our other checks, our DFT code's and VASP's sizes differed by over a quarter at 3 of 36 sites of Pd and 12 of 55 of Pt."], "caution": "Some of these results are doubtful; see the notes after them.", "values": {"sites": {"Ca1": {"Vzz_1e21_V_per_m2": 0.0}, "Ca2": {"Vzz_1e21_V_per_m2": 3.45, "asymmetry": 0.0, "Vzz_axis": "along ⟨111⟩", "isotope": "43Ca", "quadrupole_coupling_size_MHz": 3.4, "highest_NQR_line_MHz": 0.729}, "Pd": {"Vzz_1e21_V_per_m2": -6.8, "asymmetry": 0.0, "isotope": "105Pd", "quadrupole_coupling_size_MHz": 109, "highest_NQR_line_MHz": 32.6}, "Ge": {"Vzz_1e21_V_per_m2": -0.27, "asymmetry": 0.0, "isotope": "73Ge", "quadrupole_coupling_size_MHz": 1.29, "highest_NQR_line_MHz": 0.214}}}, "structure": {"cell": {"a": 8.776}, "sites": [["Ca", "2a", 0, 0, 0], ["Ca", "8c", 0.25, 0.25, 0.25], ["Pd", "12d", 0.25, 0, 0.5], ["Ge", "12e", 0.3482, 0, 0]], "relaxed_in": "r²SCAN", "starting_structure": "a measured one from the Crystallography Open Database"}, "ground_state": {"method": "r²SCAN", "program": "our DFT code", "energy_above_hull_meV_per_atom": 0, "magnetic_order": "none"}, "notes_on_the_results": {"notes": ["At Pd and Ge, a coarser mesh of k-points may change the gradient by up to a quarter, or by 0.04 × 10²¹ V/m² where it is small."]}, "run_times": {"this_property": ["Our DFT code, r²SCAN single point with electric field gradients, 2 runs (17 atoms): 15 s (7×7×7 k-mesh) and 24 s (500 k-points) on 4 vCPUs (AMD EPYC)."]}}